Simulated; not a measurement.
{"formula": "Sr3Ga2Si3", "space_group": "Cmcm", "property": "electric field gradients and quadrupole couplings", "method": {"name": "r²SCAN", "program": "dft", "known_error": "In our tests on 74 crystals, 83 quadrupole couplings of various elements lay typically 10% from the measured ones, and within 25% four times in five, though small ones can be far off."}, "notes": ["The gradients are for atoms at rest. Vzz is the tensor's principal value of largest size. A coupling is the size of eQVzz/h, for the isotope's tabulated quadrupole moment Q (Stone, IAEA, INDC(NDS)-0833, 2021). A site's number counts its element's sites in the structure's order."], "caution": "Some of these results are doubtful; see the notes after them.", "structure": {"cell": {"a": 4.265, "b": 11.764, "c": 15.948}, "sites": [["Sr", "4c", 0, 0.0297, 0.25], ["Sr", "8f", 0, 0.339, 0.0941], ["Ga", "8f", 0, 0.3715, 0.6178], ["Si", "4c", 0, 0.7456, 0.25], ["Si", "8f", 0, 0.0682, 0.053]], "relaxed_in": "r²SCAN", "starting_structure": "a calculated one from the Alexandria database"}, "values": {"sites": {"Sr1": {"Vzz_1e21_V_per_m2": -3.4, "asymmetry": 0.23, "isotope": "87Sr", "quadrupole_coupling_size_MHz": 25.1, "highest_NQR_line_MHz": 4.16}, "Sr2": {"Vzz_1e21_V_per_m2": 1.01, "asymmetry": 0.96, "isotope": "87Sr", "quadrupole_coupling_size_MHz": 7.42, "highest_NQR_line_MHz": 1.14}, "Ga": {"Vzz_1e21_V_per_m2": -3.15, "asymmetry": 0.3, "Vzz_axis": "at 86° to its shortest bond (to Si)", "isotope": "69Ga", "quadrupole_coupling_size_MHz": 13.0, "highest_NQR_line_MHz": 6.61}, "Si1": {"Vzz_1e21_V_per_m2": 2.93, "asymmetry": 0.68}, "Si2": {"Vzz_1e21_V_per_m2": -1.65, "asymmetry": 0.55}}}, "ground_state": {"method": "r²SCAN", "program": "dft", "energy_above_hull_meV_per_atom": 91, "magnetic_order": "none"}, "notes_on_the_results": {"notes": ["By Löwdin's projections, Ga's p orbital along the axis of Vzz holds 0.93 electrons, and the two across it 0.72 each on average. These counts move charge from anions to cations, so they compare only between sites with like neighbours, and to about 0.03 electron. In our tests such counts followed large changes of a gradient, but not always those of about 10%.", "At Sr1, Sr2, Si1 and Si2, a coarser mesh of k-points may change the gradient by up to a quarter, or by 0.04 × 10²¹ V/m² where it is small.", "Where the asymmetry is near 1, Vzz's sign and axis say little."]}, "run_times": {"this_property": ["r²SCAN single point with electric field gradients, 2 runs (16 atoms): 11 s (288 k-points) and 12 s (480 k-points) on 16 vCPUs (AMD EPYC).", "r²SCAN single point (16 atoms, 288 k-points): 10 s on 16 vCPUs (AMD EPYC).", "Together these used 8.8 vCPU-minutes."]}}